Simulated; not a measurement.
{"formula": "LaNi2Ga2", "space_group": "P4/nmm", "property": "plasma frequency and Fermi velocity", "method": {"name": "r²SCAN", "program": "The DFT code and BoltzTraP2 26.3.1", "known_error": "In our tests on 28 metals, its plasma frequencies missed the measured ones by 13% in the median and were mostly too high, most of all in the magnets Fe and FeSn, at 1.7 and 2.6 times the measured."}, "notes": ["BoltzTraP2 interpolated the bands from 288 irreducible k-points. The sums over the Fermi surface are at 300 K, without spin–orbit coupling. The plasma frequency is Drude's, unscreened. All electrons are taken to have one mean free path λ, which isn't calculated. Correlations that make electrons heavier are left out."], "values": {"plasma_frequency_eV": 4.02, "rms_fermi_velocity_1e5_m_per_s": 4.07, "resistivity_times_mean_free_path_1e-16_ohm_m2": 13.0, "lowest_plasma_frequency_eV": 2.66, "highest_plasma_frequency_eV": 4.55, "resistivity_times_mean_free_path_along_best_axis_1e-16_ohm_m2": 10.3, "resistivity_times_mean_free_path_along_worst_axis_1e-16_ohm_m2": 28.3}, "structure": {"origin_choice": 2, "cell": {"a": 4.254, "c": 9.577}, "sites": [["La", "2c", 0.25, 0.25, 0.2439], ["Ni", "2a", 0.75, 0.25, 0], ["Ni", "2c", 0.25, 0.25, 0.6285], ["Ga", "2b", 0.75, 0.25, 0.5], ["Ga", "2c", 0.25, 0.25, 0.8824]], "relaxed_in": "r²SCAN", "starting_structure": "a calculated one from the Open Quantum Materials Database"}, "ground_state": {"method": "r²SCAN", "program": "dft", "energy_above_hull_meV_per_atom": 9, "magnetic_order": "none"}, "notes_on_the_results": {"notes": ["The plasma frequency is 4.55 eV in the ab plane and 2.66 along c, with a root mean square of 4.02. On their own k-mesh, these sums have 0.65 states per eV and atom at the Fermi level.", "The resistivity times λ is 10.3 × 10⁻¹⁶ Ω m² in the ab plane and 28.3 along c, with a harmonic mean of 13.0."]}, "run_times": {"this_property": ["r²SCAN single point with band energies (10 atoms, 256 k-points, bands at 56 k-points): 19 s on 4 vCPUs (AMD EPYC).", "r²SCAN single point with band energies, 4 runs (10 atoms, 256 k-points): from 10 s (bands at 126 k-points) to 20 s (bands at 320 k-points) on 16 vCPUs (AMD EPYC), summing to 60 s.", "BoltzTraP2, band interpolation and Boltzmann transport, 3 runs (10 atoms): from 4 s (9 bands, 56 irreducible k-points) to 4 s (8 bands, 288 irreducible k-points) on 4 vCPUs (Intel Xeon), summing to 12 s.", "Together these used 18 vCPU-minutes."]}}